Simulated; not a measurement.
{"formula": "Cr0.75V2.25Ge", "space_group": "Pm-3n", "property": "random alloy", "of": {"alloy": "(Cr1-xVx)3Ge", "x": 0.75}, "method": {"name": "r²SCAN on a special quasirandom cell of 64 atoms, at 0 K and without the entropy of mixing", "program": "The DFT code, and icet 4.0 for the arrangement", "known_error": "We have no test on such alloys, and in our tests on eight alloys of two metals, the mixing energy missed the measured or fitted one by 17 meV per atom on average, and by 48 in Cu–Au."}, "notes": ["In our tests on metals, r²SCAN made strong magnets' moments 14% too large on average, and gave moments to many that have no magnetic order, which can also shift a mixing energy.", "The formation energy is relative to bcc V, antiferromagnetic bcc Cr and diamond Ge.", "r²SCAN puts the magnetic metals Cr, Fe and Co too low in energy beside many of their compounds, so one that has been made can seem unstable, most of all where that element is among its competing phases. In our tests, the formation energies of CoSb, Co₂P, Zr₂Co, HfCo₂, FeGe, FeSi and Cr₃Si lay about 0.1 to 0.2 eV per atom above measured ones, but those of Pt's alloys with Cr or Fe (CrPt₃, FePt, FePt₃ and Fe₃Pt) lay about as far below."], "structure": {"cell": {"a": 4.694}, "sites": [[{"Cr": 0.25, "V": 0.75}, "6c", 0.25, 0, 0.5], ["Ge", "2a", 0, 0, 0]], "relaxed_in": "r²SCAN", "starting_structure": "one between the relaxed Cr3Ge and V3Ge, both begun in the structure of Cr3Ge, which is a calculated one from the Materials Project"}, "values": {"mixing_energy_meV_per_atom": -24.0, "interaction_parameter_eV_per_shared_site": -0.17, "formation_energy_eV_per_atom": -0.305, "net_spin_moment_μB_per_atom": 0.0, "mean_sizes_of_spin_moments_in_atomic_spheres_μB": {"V": 0.24, "Cr": 1.02}, "density_g_per_cm3": 7.26, "volume_Å3_per_atom": 12.93, "volume_above_vegards_law_percent": -1.7}, "ground_state": {"method": "r²SCAN", "program": "dft", "energy_above_hull_meV_per_atom": 21}, "notes_on_the_results": {"notes": ["Among measured and predicted phases the hull is of V3Ge (Pm-3n), V5Ge3 (I4/mcm) and Cr, and lies 45 meV per atom below the end members in this structure, from which the mixing energy is taken.", "The mixing energy takes the end members on the cell's own k-points, and would be −24.0 meV per atom with them on their usual meshes. In our tests on small cells of metals, the k-points left errors of up to 4 meV per atom in the mixing energy.", "The cell's spins were started in the antiferromagnetic order that was found for Cr3Ge. Another cell, which was started in V3Ge's order, gave a mixing energy of −22.3 meV per atom, at x = 0.75. No other start was tried, so a lower state may exist, and a real alloy's spins may be disordered. The mixing energy is taken from each end member's own lowest state, which for V3Ge is ferromagnetic.", "Of its spins, 2 of the 12 on Cr ended reversed.", "The structure is the supercell's average, in Cr3Ge's symmetry, and the atoms lie up to 0.04 Å from its sites. A learned potential took the relaxation's first steps, and DFT finished it."]}, "run_times": {"this_property": ["r²SCAN single point, 24 runs: from 5 s (8 atoms, 432 k-points, light settings) to 38 s (8 atoms, 864 k-points, spin-polarised) on 4 vCPUs (AMD EPYC), summing to 6.1 min.", "r²SCAN single point, 8 runs (16 atoms, spin-polarised, light settings): from 8 s (6×6×6 k-mesh) to 16 s (250 k-points) on 16 vCPUs (AMD EPYC), summing to 85 s.", "r²SCAN relaxation, 2 runs (8 atoms, 500 k-points, 6 steps): 6 to 7 s each on 4 vCPUs (AMD EPYC).", "r²SCAN relaxation, 3 runs (spin-polarised): from 15 s (8 atoms, 500 k-points, 6 steps) to 31 s (16 atoms, 180 k-points, 8 steps) on 16 vCPUs (AMD EPYC), summing to 71 s.", "r²SCAN single point with band energies (8 atoms, 864 k-points, bands at 213 k-points, spin-polarised): 23 s on 16 vCPUs (AMD EPYC).", "The learned potential PET-OMat, first guess at the structure, which DFT may not use (8 atoms): 11 s on 4 vCPUs (AMD EPYC).", "r²SCAN single point, 12 runs (8 atoms): from 8 s (500 k-points, light settings) to 63 s (500 k-points, spin-polarised, light settings) on 4 vCPUs (Intel Xeon), summing to 5.9 min.", "r²SCAN single point, 9 runs (spin-polarised): from 6 s (16 atoms, 6×6×6 k-mesh, light settings) to 25 min (64 atoms, 150 k-points) on 16 vCPUs, summing to 31 min.", "r²SCAN single point (64 atoms, 150 k-points, spin-polarised): 93 min on 32 vCPUs (AMD EPYC).", "r²SCAN relaxation, 3 runs (spin-polarised): from 7 s (8 atoms, 500 k-points, 4 steps) to 25 min (64 atoms, 4×4×4 k-mesh, 6 steps) on 16 vCPUs (AMD EPYC), summing to 41 min.", "r²SCAN relaxation, 3 runs (8 atoms, spin-polarised): from 13 s to 16 s (both of those: 108 k-points, 5 steps) on 4 vCPUs (Intel Xeon), summing to 44 s.", "r²SCAN single point with band energies, 2 runs (8 atoms, 864 k-points, bands at 85 k-points, spin-polarised): 5 to 8 s each on 16 vCPUs (AMD EPYC).", "The learned potential PET-OMat, relaxations of the shaken end members, with the choice of their supercell, 2 runs (64 atoms): 27 to 30 s each on 4 vCPUs (AMD EPYC).", "icet and the learned potential PET-OMat, search for a special quasirandom structure, and its relaxation to start DFT from, 2 runs (64 atoms): 26 to 30 s each on 4 vCPUs (AMD EPYC).", "r²SCAN relaxation, unconverged (64 atoms, 4×4×4 k-mesh, spin-polarised, 6 steps): 37 min on 16 vCPUs (AMD EPYC).", "Together these used 81 vCPU-hours.", "Its runs, timed or not, include those on its pure end members."]}}